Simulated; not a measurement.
{"series": "The cleavage of MnP-type PdSi", "what_changes": "the plane", "about": "These values are gathered from the members' own records, and the series may have further members that aren't given here. A pair of members is compared in the methods that have both. The methods disagree on it if two put it in opposite orders, each by more than any stated margin, and it's otherwise too close to tell if one is within that margin. Signs are counted likewise. A percentage is null where the mean size is within the margin. Agreement between methods doesn't show that they're right.", "quantities": [{"quantity": "the lowest relaxed work of separation, in J/m²", "methods_and_checks": ["The work of separation is the energy to part the crystal at a cut, per unit area, and so is the sum of the two new faces' energies. The rigid one moves the two sides apart with no atom relaxed, and the traction is its slope with the opening. r²SCAN relaxed a member in VASP 6.6.1 (a patched build), and any other functional is a single point on its structures, strained to its own lattice but for HSE06 and r²SCAN+rVV10. The main method missed its check against published measurements, most of them taken from abstracts or at second hand: Griffith's toughness was off by 64% (1.3 MPa√m) at the median of 12 measured planes of metallic crystals, and too low in 9, as plastic flow adds to the real one, and the order was right in 60% of the pairs whose measurements differ by over 30%. The plane of lowest toughness was one that is seen to cleave most readily in 36 of 47 crystals."], "members": [{"member": "(0 0 1)", "r2SCAN": 2.62, "PBEsol": 3.03, "RPBE": 1.98, "r2SCAN+rVV10": 3.19}, {"member": "(1 0 0)", "r2SCAN": 3.0, "PBEsol": 3.39, "RPBE": 2.41, "r2SCAN+rVV10": 3.54}, {"member": "(1 0 1)", "r2SCAN": 2.68, "PBEsol": 2.92, "RPBE": 2.05, "r2SCAN+rVV10": 3.2}], "agreement": {"margin": 0.03, "all methods": {"on_each_member's_sign": {"agree": 3, "disagree": 0}, "on_each_pair's_order": {"agree": 2, "disagree": 1}}, "PBEsol against r2SCAN": {"on_each_member's_sign": {"agree": 3, "disagree": 0}, "on_each_pair's_order": {"agree": 2, "disagree": 1}, "mean_difference": 0.347, "mean_absolute_difference_as_percent_of_the_mean_size": 12.5, "mean_absolute_difference_in_changes_between_members_as_percent_of_their_mean_size": 44.7}, "RPBE against r2SCAN": {"on_each_member's_sign": {"agree": 3, "disagree": 0}, "on_each_pair's_order": {"agree": 3, "disagree": 0}, "mean_difference": -0.62, "mean_absolute_difference_as_percent_of_the_mean_size": 22.4, "mean_absolute_difference_in_changes_between_members_as_percent_of_their_mean_size": 13.2}, "r2SCAN+rVV10 against r2SCAN": {"on_each_member's_sign": {"agree": 3, "disagree": 0}, "on_each_pair's_order": {"agree": 2, "disagree": 0, "too_close_to_tell": 1}, "mean_difference": 0.543, "mean_absolute_difference_as_percent_of_the_mean_size": 19.6, "mean_absolute_difference_in_changes_between_members_as_percent_of_their_mean_size": 13.2}}}, {"quantity": "the rigid work of separation, in J/m²", "methods_and_checks": ["The work of separation is the energy to part the crystal at a cut, per unit area, and so is the sum of the two new faces' energies. The rigid one moves the two sides apart with no atom relaxed, and the traction is its slope with the opening. r²SCAN relaxed a member in VASP 6.6.1 (a patched build), and any other functional is a single point on its structures, strained to its own lattice but for HSE06 and r²SCAN+rVV10. The main method missed its check against published measurements, most of them taken from abstracts or at second hand: Griffith's toughness was off by 64% (1.3 MPa√m) at the median of 12 measured planes of metallic crystals, and too low in 9, as plastic flow adds to the real one, and the order was right in 60% of the pairs whose measurements differ by over 30%. The plane of lowest toughness was one that is seen to cleave most readily in 36 of 47 crystals."], "members": [{"member": "(0 0 1)", "r2SCAN": 3.62, "PBEsol": 3.83, "RPBE": 2.88, "r2SCAN+rVV10": 4.16}, {"member": "(1 0 0)", "r2SCAN": 3.58, "PBEsol": 3.83, "RPBE": 2.8, "r2SCAN+rVV10": 4.13}, {"member": "(1 0 1)", "r2SCAN": 3.25, "PBEsol": 3.46, "RPBE": 2.58, "r2SCAN+rVV10": 3.78}], "agreement": {"margin": 0.03, "all methods": {"on_each_member's_sign": {"agree": 3, "disagree": 0}, "on_each_pair's_order": {"agree": 2, "disagree": 0, "too_close_to_tell": 1}}, "PBEsol against r2SCAN": {"on_each_member's_sign": {"agree": 3, "disagree": 0}, "on_each_pair's_order": {"agree": 2, "disagree": 0, "too_close_to_tell": 1}, "mean_difference": 0.223, "mean_absolute_difference_as_percent_of_the_mean_size": 6.4, "mean_absolute_difference_in_changes_between_members_as_percent_of_their_mean_size": 10.8}, "RPBE against r2SCAN": {"on_each_member's_sign": {"agree": 3, "disagree": 0}, "on_each_pair's_order": {"agree": 3, "disagree": 0}, "mean_difference": -0.73, "mean_absolute_difference_as_percent_of_the_mean_size": 21.0, "mean_absolute_difference_in_changes_between_members_as_percent_of_their_mean_size": 29.7}, "r2SCAN+rVV10 against r2SCAN": {"on_each_member's_sign": {"agree": 3, "disagree": 0}, "on_each_pair's_order": {"agree": 2, "disagree": 0, "too_close_to_tell": 1}, "mean_difference": 0.54, "mean_absolute_difference_as_percent_of_the_mean_size": 15.5, "mean_absolute_difference_in_changes_between_members_as_percent_of_their_mean_size": 5.4}}}, {"quantity": "the peak of the rigid traction, in GPa", "methods_and_checks": ["The work of separation is the energy to part the crystal at a cut, per unit area, and so is the sum of the two new faces' energies. The rigid one moves the two sides apart with no atom relaxed, and the traction is its slope with the opening. r²SCAN relaxed a member in VASP 6.6.1 (a patched build), and any other functional is a single point on its structures, strained to its own lattice but for HSE06 and r²SCAN+rVV10. The main method missed its check against published measurements, most of them taken from abstracts or at second hand: Griffith's toughness was off by 64% (1.3 MPa√m) at the median of 12 measured planes of metallic crystals, and too low in 9, as plastic flow adds to the real one, and the order was right in 60% of the pairs whose measurements differ by over 30%. The plane of lowest toughness was one that is seen to cleave most readily in 36 of 47 crystals."], "members": [{"member": "(0 0 1)", "r2SCAN": 24.1, "PBEsol": 25.4, "RPBE": 20.7, "r2SCAN+rVV10": 25.4}, {"member": "(1 0 0)", "r2SCAN": 25.4, "PBEsol": 27.1, "RPBE": 21.8, "r2SCAN+rVV10": 26.8}, {"member": "(1 0 1)", "r2SCAN": 24.9, "PBEsol": 26.2, "RPBE": 21.2, "r2SCAN+rVV10": 26.0}], "agreement": {"margin": 0.3, "all methods": {"on_each_member's_sign": {"agree": 3, "disagree": 0}, "on_each_pair's_order": {"agree": 3, "disagree": 0}}, "PBEsol against r2SCAN": {"on_each_member's_sign": {"agree": 3, "disagree": 0}, "on_each_pair's_order": {"agree": 3, "disagree": 0}, "mean_difference": 1.43, "mean_absolute_difference_as_percent_of_the_mean_size": 5.8, "mean_absolute_difference_in_changes_between_members_as_percent_of_their_mean_size": 30.8}, "RPBE against r2SCAN": {"on_each_member's_sign": {"agree": 3, "disagree": 0}, "on_each_pair's_order": {"agree": 3, "disagree": 0}, "mean_difference": -3.57, "mean_absolute_difference_as_percent_of_the_mean_size": 14.4, "mean_absolute_difference_in_changes_between_members_as_percent_of_their_mean_size": 23.1}, "r2SCAN+rVV10 against r2SCAN": {"on_each_member's_sign": {"agree": 3, "disagree": 0}, "on_each_pair's_order": {"agree": 3, "disagree": 0}, "mean_difference": 1.27, "mean_absolute_difference_as_percent_of_the_mean_size": 5.1, "mean_absolute_difference_in_changes_between_members_as_percent_of_their_mean_size": 23.1}}}, {"quantity": "Griffith's toughness at its least, in MPa√m", "methods_and_checks": ["The work of separation is the energy to part the crystal at a cut, per unit area, and so is the sum of the two new faces' energies. The rigid one moves the two sides apart with no atom relaxed, and the traction is its slope with the opening. r²SCAN relaxed a member in VASP 6.6.1 (a patched build), and any other functional is a single point on its structures, strained to its own lattice but for HSE06 and r²SCAN+rVV10. The main method missed its check against published measurements, most of them taken from abstracts or at second hand: Griffith's toughness was off by 64% (1.3 MPa√m) at the median of 12 measured planes of metallic crystals, and too low in 9, as plastic flow adds to the real one, and the order was right in 60% of the pairs whose measurements differ by over 30%. The plane of lowest toughness was one that is seen to cleave most readily in 36 of 47 crystals."], "members": [{"member": "(0 0 1)", "r2SCAN": 0.69}, {"member": "(1 0 0)", "r2SCAN": 0.77}, {"member": "(1 0 1)", "r2SCAN": 0.74}]}]}